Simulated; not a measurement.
{"formula": "Y3GaC3", "space_group": "Pmma", "property": "band gap", "method": {"name": "HSE06, without phonons or spin–orbit coupling", "program": "dft", "known_error": "In our tests HSE06 closed several narrow gaps, of up to 0.3 eV, and an optical one of 0.75 eV. A zero can also be false where the real crystal has a lower symmetry."}, "structure": {"cell": {"a": 7.071, "b": 3.579, "c": 9.822}, "sites": [["Y", "2e", 0.25, 0, 0.0435], ["Y", "4j", 0.0109, 0.5, 0.3058], ["Ga", "2e", 0.25, 0, 0.4995], ["C", "2e", 0.25, 0, 0.2924], ["C", "4j", 0.0085, 0.5, 0.9333]], "relaxed_in": "r²SCAN", "starting_structure": "a calculated one, made by putting other elements into a structure from the Materials Project or the Crystallography Open Database and relaxing it with the learned potential PET-OMat"}, "values": {"band_gap_eV": 0.0}, "ground_state": {"method": "r²SCAN", "program": "dft", "energy_above_hull_meV_per_atom": 6, "band_gap_eV": 0.0, "magnetic_order": "none"}, "run_times": {"this_property": ["HSE06 single point with band energies (14 atoms, 72 k-points, bands at 6 k-points): 3.0 min on 16 vCPUs (AMD EPYC)."]}}